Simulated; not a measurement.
{"formula": "La6MoO12", "space_group": "R-3", "property": "point defect", "of": {"defect": "C on O's site", "site": ["O", "18f", 0.0403, 0.1754, 0.8939]}, "method": {"name": "HSE06 supercell at one k-point, with the atoms held where r²SCAN left them after a search in PBEsol, and corrected for its size", "program": "VASP 6.6.1, with our DFT code for the band gap and the permittivities, and pydefect 0.10.1 for the correction", "known_error": "Only two deep acceptors' levels were checked, which were 0.06 and 0.13 eV deeper than measured."}, "notes": ["In such a compound of Mo, HSE06's gap may be too wide as well as too narrow, and the levels' depths err with it.", "The remaining notes are on the crystal's structure and ground state.", "The gap in r²SCAN is typically 20 to 30% too narrow, by our tests."], "caution": "Some of these results are doubtful; see the notes after them.", "structure": {"cell": {"a": 10.294, "c": 9.939}, "sites": [["La", "18f", 0.0482, 0.2566, 0.6486], ["Mo", "3a", 0, 0, 0], ["O", "18f", 0.0375, 0.2277, 0.4046], ["O", "18f", 0.0403, 0.1754, 0.8939]], "relaxed_in": "r²SCAN", "starting_structure": "a calculated one from the Alexandria database"}, "values": {"host_band_gap_eV": 3.72, "stable_charges": null, "transition_levels": [{"charges": "+4/+3", "above_valence_band_eV": 1.1, "below_conduction_band_eV": 2.62}, {"charges": "+3/+2", "above_valence_band_eV": 1.5, "below_conduction_band_eV": 2.22}, {"charges": "+2/-2", "above_valence_band_eV": null, "below_conduction_band_eV": null}]}, "ground_state": {"method": "r²SCAN", "program": "our DFT code", "energy_above_hull_meV_per_atom": 8, "magnetic_order": "none"}, "notes_on_the_results": {"notes": ["Charges from +4 to −2 were calculated, in a supercell of 57 atoms whose images lie 9.9 Å apart. There, at one mean-value k-point, away from Γ, VASP relaxed 24 defect structures with PBEsol, and then, with r²SCAN, the best at each charge that the defect held. A relaxation stops, often at its first step in the second functional, once it is predicted to gain under 4 meV more in the first or 8 meV in the second, and that gain is counted. One that runs out of steps may have up to 50 meV left. The size correction (after Kumagai and Oba) uses a static permittivity of 22 to 36 by axis. Of two sites it is on the one that is lowest at a charge of −2, by 3.58 eV in PBEsol. Its other charges were started only there, and on another site its levels may differ.", "VASP then ran HSE06 on seven of the defect's structures and on the perfect cell, with the atoms held. Those are the states that were stable in r²SCAN or might become so, and the hybrid hasn't tested any other charge. The valence-band top is the perfect cell's highest level, moved by r²SCAN's step from its k-point to the true top, and the gap of 3.7 eV is HSE06's by our DFT code.", "The study in r²SCAN has these doubts. The closed shell at a charge of 0 came out unstable beside a stable open one, from whose structure it wasn't started. So a lower form or spin of it may have been missed, and its energy and levels aren't settled. The hybrid ran only on its structures, so a level beside a charge of 0 isn't settled here either.", "As the Fermi level rises through the gap, the defect's charge seems to go from +4 to +3, then +2, then −2. (+4/+3) lies 1.10 eV above the valence-band top and 2.62 eV below the conduction-band bottom. (+3/+2) lies 1.50 eV above the valence-band top and 2.22 eV below the conduction-band bottom. (+2/−2) isn't settled, and came out 2.70 eV above the valence-band top and 1.02 eV below the conduction-band bottom. It takes more than one electron at once (negative U), and there the charge +1 lies 0.18 eV higher, 0 lies 0.24 eV higher and −1 lies 0.98 eV higher.", "Counting from the valence-band top, the study from r²SCAN's energies, in the same gap, has (+4/+3) at 1.07 eV; (+3/+2) at 1.47 eV; (+2/+1) at 2.55 eV; (+1/−2) at 2.60 eV. Not all of that study's levels are settled.", "At a charge of −2, it has 1 Mo at 1.76 Å and 3 La at 2.57 to 2.77 Å, where O had 1 Mo at 1.95 Å and 3 La at 2.57 to 2.76 Å. At a charge of +2, it has 2 O at 1.41 to 1.48 Å, 1 Mo at 1.99 Å and 2 La at 2.69 to 2.87 Å, where O had 1 Mo at 1.95 Å and 3 La at 2.57 to 2.76 Å (of which 1 La is now 3.98 Å away), and lies 1.4 Å off the site. At a charge of +3, with one unpaired electron and 75% of the atoms' spin on one Mo, one C and one O, it has 2 O at 1.32 to 1.39 Å and 1 Mo at 2.03 Å, where O had 1 Mo at 1.95 Å and 3 La at 2.57 to 2.76 Å (of which 3 La are now 2.86 to 4.22 Å away), and lies 1.6 Å off the site. At a charge of +4, it has 2 O at 1.33 Å, where O had 1 Mo at 1.95 Å and 3 La at 2.57 to 2.76 Å (of which 3 La are now 3.01 to 4.06 Å away and 1 Mo is now 2.59 Å away), and lies 1.4 Å off the site, and one O atom has moved 2.1 Å towards the defect's site.", "At a charge of +4, HSE06 leaves a force of 0.8 eV/Å, net of any in the perfect cell, on an atom, so that state might gain up to some tenths of an eV by relaxing.", "No charge more positive than +4 was calculated, though it may reach one, so a level may be missing. Only the nearest neighbours are listed, so longer bonds may be left out."]}, "run_times": {"this_property": ["Our DFT code, r²SCAN single point (19 atoms, 54 k-points): 9 s on 4 vCPUs (Intel Xeon 6975P-C).", "Our DFT code, HSE06 single point with band energies (19 atoms, 54 k-points, bands at 2 k-points): 2.5 min on 16 vCPUs (AMD EPYC).", "Our DFT code, r²SCAN single point with band energies (19 atoms, 81 k-points, bands at 4 k-points): 19 s on 4 vCPUs (Intel Xeon Platinum 8488C).", "Our DFT code, r²SCAN DFPT Γ-point phonons, permittivity and Born charges with their ground state (19 atoms, 54 k-points, further k-points of its own for the field's response): 2.0 min on 4 vCPUs (Intel Xeon 6975P-C).", "pydefect, finite-size charge corrections, 33 runs: 2 to 3 s each on 4 vCPUs (AMD EPYC), summing to 82 s.", "Its runs, timed or not, include those on the perfect crystal, and the semilocal search for the defect's structures."]}}